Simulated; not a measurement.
{"film": "amorphous Ga–Zn oxide (Ga:Zn = 5:1)", "defect": "one F in place of an O", "series": "F atoms in place of O in amorphous Ga–Zn oxide (Ga:Zn = 5:1), from site to site", "method": "Plane-wave PAW DFT in our DFT code, at the one k-point (¼, ¼, ¼) and at the film's own fixed lattice. r²SCAN found the structures, with the middle of a smooth cutoff at 330 eV in the searches and then at 540 eV. HSE06, DD-PBE0 and HISS are single points at those structures, at 510 eV. DD-PBE0 has 1/ε∞ = 0.309 of exact exchange, by the film's calculated ε∞, and HISS is a double range-separated hybrid. An even number of electrons was relaxed without spin, and then tested for a lower magnetic state in r²SCAN, but not in the hybrids. \"HSE06, relaxed\" is no single point, but has each structure converged again in HSE06. At each charge DFT relaxed starting structures about the site. Where a first round of those gave a form of the wanted sort, with an even number of electrons, a learned potential proposed more. The lowest form of that sort was taken, which needn't be the lowest in the cell. Where hops were searched, it then settled, step by step, into any lower minimum that it reaches with its charge kept, either over less than 0.2 eV or, if that minimum is no hop away, by a way no higher than its lowest hop. The film wasn't annealed about it. At +1 it's the ion F⁻ at the chosen O's site, or within 2.5 Å of it. At −1, r²SCAN searched for a form that traps two further electrons on metals, of which one lies within 4.2 Å of that site or of the ion. Where there is none, or the level (+1/−1) lies over the conduction edge, it's a shallow donor as far as this search shows, and any such trap is at most metastable. Its starts had the ion at or beside its site, so that form and level are for an ion that has had no time to diffuse away. Parting into a neutral vacancy and a distant ion is often lower, and is estimated apart, where both were calculated. That adds the vacancy's formation energy to that of the added ion that is its cell's lowest in r²SCAN, with no interaction or barrier. Charge 0 wasn't searched, since all three traps of one electron that we tested gave it to the band in a larger cell. A formation energy has the Fermi level at the same method's conduction edge, counts F from ½F₂ and O from ½O₂ at rest, and has Kumagai and Oba's correction for a charge's images. A level (q/q′) is the Fermi level at which those charges' lowest forms tie. Unless they say otherwise, levels are counted from the same method's conduction edge in the perfect cell, with its atoms at rest, so a positive one is in the band. The valence edge is that cell's highest filled level, and a level under it means that the holes would rather be in the band. Two charges' forms may lie at different places, and what is calculated from both then includes the energy of that move. The edges are from a 2×2×2 mesh through Γ. Electrons that spread over more than a quarter of the atoms are the band's, and give no value. Atoms' charges and spins, lengths and harmonic wavenumbers are r²SCAN's, the last with all but the defect's own atoms held. A free energy adds the ideal gases, those atoms' modes and an O₂'s spin states, less the chosen O's three modes for each O of the film that those atoms include or replace, and no other change in the film's vibrations or edges. To see whether the glass itself had relaxed, each of r²SCAN's forms was undone and relaxed, which can miss a gain. A form one hop away wasn't, and may include one. It's the end of a hop that was recorded, and others may end lower. In, Ga and Zn count as bonded to O, F or N within 2.65, 2.35 and 2.5 Å, and to Cl within 0.35 more. Two anions are bonded within 2.1 Å, or 2.3 with Cl. A metal's count of O leaves out an added O₂. Its bond to O is broken or made if it passes that length by 0.15 Å on both sides. Coordinates are in Å from the middle of the defect's anions, or from the O that has most of a lone hole, as are a form's distances to the chosen site and to other forms. The film's change leaves out any atom that is added or taken out, with its bonds.", "film's_making": "The film is modelled by 8 cubic, periodic and stoichiometric cells of 174 atoms, with no surface and no hydrogen of their own. A learned potential cooled each from a melt, at 10 K/ps from 1,900 to 700 K, at no pressure. r²SCAN relaxed the cells to zero pressure, though a cube keeps a shear stress of about 1 GPa, and aged them: it put a vacancy (neutral, and +2) or a proton at each O, or a hydride beside each metal atom, relaxed, undid that and relaxed again, and kept any form that was over 0.04 eV lower with no O–O or metal–metal bond. A wider search can still find lower ones. A sputtered or ALD film isn't made so, and its structure may differ.", "known_errors": "At 30 sites of ten such defects in three compositions, r²SCAN's search was repeated with up to twice the starts and other random shakes. Of their 55 forms, 51 kept their energy within 0.05 eV. The other four differed by 0.3 to 0.5 eV (20 to 35% of r²SCAN's mean gap), two each way, so a search can miss a lower form. The two that fell were among the five traps beside F or Cl, so the level (+1/−1) may well be too high, there by 0.15 eV. In cells four times as large, relaxed again in r²SCAN at the lower cutoff and with no new search, 55 formation energies moved by 0.13 eV, and 39 levels by 0.12 (root mean squares; both about 9% of that gap). Those of charged added O, of two holes and of two trapped electrons moved by up to 0.5. At the same structures, 16 r²SCAN levels differed in VASP by 0.04 eV, and 47 formation energies by 0.08 (root mean squares; 3 and 6% of that gap). From each method's conduction edge, 27 two-electron levels of added O, and of N, F or Cl in an O's place, lay on average 0.60 eV higher in r²SCAN than in the RPA with G₀W₀'s edge, and 0.42 higher in HSE06 (20 and 14% of G₀W₀'s gap). DD-PBE0's and HISS's differed from the RPA's by 2 and 4% of it (root mean squares).", "lab_check": "No energy or level of this defect in an amorphous film was compared with a measurement, so those and their trends with composition are unchecked. In crystals, the enthalpies of making ZnF₂ and GaF₃ from their metals' oxides and F₂, with O₂ given off, were compared with measured ones, at 298 K and with r²SCAN's harmonic modes. HSE06's were 2.5% off (0.05 eV for each F; a root mean square), within our bar of 0.2 eV, r²SCAN's and DD-PBE0's 3%, and HISS's 6%. In crystalline In₂O₃ and ZnO, r²SCAN's search found no form that traps further electrons. That agrees with measured films of In₂O₃ and (Mg,Zn)O, in which F is a shallow donor, though most of their F gives no carrier. HSE06's gap of amorphous InGaZnO₄ is 21% under measured ones, and DD-PBE0's and HISS's are 8 to 9% over.", "cell": {"atoms": "Ga60 Zn12 O102", "side_Å": 12.78, "film's_density_g/cm³": 5.2}, "site": "cell 6, site 113 (Ga3), an O that was chosen at random, apart from its cell's others", "that_O_in_the_perfect_film": {"its_metals_(and_how_many_O_each_has)": "Ga at 1.83 Å (4 O), Ga at 1.84 Å (4 O), Ga at 1.92 Å (4 O)", "Bader_charge_e": -1.33, "electron's_potential_energy_over_the_mean_at_O_eV": -0.81, "atoms_within_3.5_Å_of_it_xyz": "O 0.00 0.00 0.00; Ga -1.78 -0.36 -0.16; Ga 0.64 1.73 0.12; Ga 1.02 -0.94 -1.33; O -0.22 -2.23 -1.61; O 2.54 -1.17 -0.34; O -0.49 2.67 -0.95; O -2.17 -1.76 0.94; O 1.42 0.44 -2.57; O 2.41 1.73 -0.25; O 0.62 2.31 1.87; O -2.51 -0.64 -1.82; O -3.07 0.89 0.27; O 0.00 -0.37 3.20; O 1.11 -2.61 1.57; Ga -0.77 -2.90 1.38; Ga 1.61 -1.20 2.71"}, "cell's_gap_eV": {"r²SCAN": 2.15, "HSE06": 3.37, "DD-PBE0": 4.68, "HISS": 4.33, "HSE06, relaxed": 3.42}, "calculated_static_permittivity_in_the_correction": 11.0, "charges": [{"charge": "+1", "starting_structures": "24", "it_is": "a fluoride ion", "its_anions": [{"atom": "F", "its_metals_(and_how_many_O_each_has)": "Ga at 1.87 Å (3 O), Ga at 1.90 Å (3 O)", "Bader_charge_e": -0.78}], "from_the_chosen_site_Å": 0.21, "film's_change": {"furthest_move": "Ga by 0.91 Å", "move_over_0.5_Å": "2 Ga", "bonds_broken": "2 Ga–O", "bonds_made": "1 Ga–O"}, "atoms_within_3.5_Å_xyz": "F 0.00 0.00 0.00; Ga -1.74 -0.56 -0.41; Ga 0.65 1.78 -0.12; Ga 1.40 -1.31 -1.93; O -0.17 -2.20 -1.72; O 2.51 -1.15 -0.47; O -0.55 2.53 -1.20; O 0.70 2.23 1.65; O -2.04 -1.86 0.78; O 2.38 1.77 -0.52; O 0.07 -0.47 3.00; O -2.96 0.77 0.07; O 1.47 0.38 -2.79; O -2.39 -0.67 -2.07; Ga -0.64 -3.02 1.20; O 1.23 -2.74 1.45; Ga 1.68 -1.33 2.60; Ga 0.05 1.35 3.15; O 2.84 0.08 2.04", "its_own_atoms'_wavenumbers_cm⁻¹": [502, 329, 180], "formation_energy_eV": {"r²SCAN": 0.68, "HSE06": 0.94, "DD-PBE0": 1.44, "HISS": 1.3, "HSE06, relaxed": 0.96}, "of_which_the_images'_correction_in_r²SCAN_eV": 0.13, "to_add_for_a_free_energy_eV": {"against": "1 bar of F₂ and 0.2 bar of O₂", "100 °C": -0.07}}, {"charge": "−1", "starting_structures": "44, of which 10 shared their charge with a band, or had no bond to hold it", "it_is": "a fluoride ion, with two electrons trapped near it", "its_anions": [{"atom": "F", "its_metals_(and_how_many_O_each_has)": "Ga at 1.94 Å (4 O), Ga at 2.26 Å (4 O)", "Bader_charge_e": -0.81}], "trapped_electrons": {"in_a_bond_whose_level_is_mixed_with_r²SCAN's_highest_valence_state,_or_lies_under_it": "Ga with 3 O (and gains 0.59 e), Ga with 3 O (and gains 0.64 e)", "closest_of_those_metals": "Ga–Ga at 2.46 Å, against 3.21 in the perfect film"}, "from_the_chosen_site_Å": 3.11, "film's_change": {"furthest_move": "Ga by 0.55 Å", "move_over_0.5_Å": "1 Ga", "bonds_broken": "2 Ga–O"}, "atoms_within_3.5_Å_xyz": "F 0.00 0.00 0.00; Ga 1.60 0.52 0.95; Ga -1.65 1.25 -0.91; O -1.21 -0.05 -2.10; O 0.34 1.64 1.85; O 1.95 -1.32 1.09; Ga 0.32 -1.10 -2.41; O -0.30 2.59 -0.80; O -1.40 -1.15 2.07; O 2.43 1.31 -0.49; Ga -0.95 0.53 2.61; Zn 0.29 -2.19 1.79; O -0.16 -2.61 -1.41; O -2.96 0.86 0.38; Ga 2.20 0.47 -2.19", "its_own_atoms'_wavenumbers_cm⁻¹": [427, 248, 213], "trapped_electrons'_Kohn–Sham_level_from_the_conduction_edge_eV": {"HSE06": -2.68, "DD-PBE0": -3.88, "HISS": -3.43, "HSE06, relaxed": -2.67}, "formation_energy_eV": {"r²SCAN": 0.8, "HSE06": 0.58, "DD-PBE0": 0.04, "HISS": 0.24, "HSE06, relaxed": 0.55}, "of_which_the_images'_correction_in_r²SCAN_eV": 0.16, "to_add_for_a_free_energy_eV": {"against": "1 bar of F₂ and 0.2 bar of O₂", "100 °C": -0.08}}], "between_the_charges'_forms_in_r²SCAN_Å": {"+1 and −1": 2.9}, "levels_from_the_conduction_edge_eV": {"(+1/−1)": {"r²SCAN": 0.06, "HSE06": -0.18, "DD-PBE0": -0.7, "HISS": -0.53, "HSE06, relaxed": -0.21}}, "stablest_of_these_charges_at_the_conduction_edge,_before_any_hop": {"r²SCAN": "+1", "HSE06": "−1", "DD-PBE0": "−1", "HISS": "−1", "HSE06, relaxed": "−1"}, "those_methods_agree_on_it": false, "formation_energy_of_this_site's_bare_vacancy,_before_any_settling_elsewhere,_by_charge_eV": {"+2": {"r²SCAN": 5.67, "HSE06": 5.98, "DD-PBE0": 7.17, "HISS": 7.17, "HSE06, relaxed": 6.02}, "0": {"r²SCAN": 3.68, "HSE06": 3.46, "DD-PBE0": 3.52, "HISS": 3.7, "HSE06, relaxed": 3.45}}, "energy_of_filling_it_from_½F₂,_with_electrons_at_the_conduction_edge_eV": {"from charge 0 to +1": {"r²SCAN": -2.99, "HSE06": -2.52, "DD-PBE0": -2.08, "HISS": -2.4, "HSE06, relaxed": -2.49}, "from charge +2 to +1": {"r²SCAN": -4.99, "HSE06": -5.04, "DD-PBE0": -5.72, "HISS": -5.87, "HSE06, relaxed": -5.06}}, "if_it_parts_into_that_vacancy_and_a_distant_ion": {"added_ions_compared_in_this_cell": 2, "formation_energy_of_the_lowest_at_−1_eV": {"r²SCAN": -3.82, "HSE06": -3.86, "DD-PBE0": -4.5, "HISS": -4.49, "HSE06, relaxed": -3.88}, "its_sum_with_the_neutral_vacancy's_eV": {"r²SCAN": -0.14, "HSE06": -0.41, "DD-PBE0": -0.98, "HISS": -0.8, "HSE06, relaxed": -0.43}, "that_sum_over_the_searched_form_at_−1_eV": {"r²SCAN": -0.94, "HSE06": -0.99, "DD-PBE0": -1.02, "HISS": -1.03, "HSE06, relaxed": -0.98}, "level_(+1/−1)_with_that_sum,_from_the_conduction_edge_eV": {"r²SCAN": -0.41, "HSE06": -0.67, "DD-PBE0": -1.21, "HISS": -1.05, "HSE06, relaxed": -0.7}}, "notes": ["At charge +1, this is the form into which it settled while its hops were searched, 0.04 eV under the first search's lowest in r²SCAN. ", "At charge −1 the ion lies 3.1 Å from its site, so that form may be better seen as an added ion near a neutral vacancy.", "At charge +1, the film doesn't go back once the defect is undone, but in r²SCAN stays 0.29 eV over where it began.", "In r²SCAN it's a shallow donor here, unless the ion can leave its site behind, and this form at −1 is at most metastable."], "note_on_the_runs": "A run of rough relaxations has up to four, with the time of all and the steps of the longest.", "run_times": ["rough r²SCAN relaxations of a search, in our DFT code, 31 runs (174 atoms): 86 to 1,235 s each on 4 vCPUs (AMD EPYC, Intel Xeon).", "relaxations with a learned potential, and not DFT (174 atoms): 8 s on one shared H100.", "r²SCAN relaxation and single point, in our DFT code, 5 runs (174 atoms): 235 to 545 s each on 8 vCPUs (Intel Xeon).", "single points in HSE06, DD-PBE0, HISS, with the search for lower states, in our DFT code, 4 runs (174 atoms): 37 to 50 s each on one H100.", "HSE06 relaxation and single point, in our DFT code, 4 runs (174 atoms): 21 to 29 s each on one H100.", "r²SCAN force constants by finite differences, in our DFT code, 4 runs (174 atoms): 212 to 514 s each on 8 vCPUs (AMD EPYC, Intel Xeon).", "the molecule F₂ in each method, with its modes, in our DFT code (2 atoms): 155 s on 8 vCPUs (AMD EPYC).", "the molecule O₂ in each method, in our DFT code (2 atoms): 44 s on one H200.", "single points in r²SCAN, HSE06, DD-PBE0, HISS, with the search for lower states, in our DFT code (174 atoms): 133 s on one H100.", "single points in HSE06, with the search for lower states, in our DFT code (174 atoms): 40 s on one H100."]}